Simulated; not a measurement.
{"formula": "CuInZrTeSe2", "space_group": "Cmcm", "property": "plasma frequency and Fermi velocity", "method": {"name": "r²SCAN+rVV10", "program": "The DFT code and BoltzTraP2 26.3.1", "known_error": "In our tests on 28 metals, its plasma frequencies missed the measured ones by 13% in the median and were mostly too high, most of all in the magnets Fe and FeSn, at 1.7 and 2.6 times the measured."}, "notes": ["BoltzTraP2 interpolated the bands from 339 irreducible k-points. The sums over the Fermi surface are at 300 K, without spin–orbit coupling. The plasma frequency is Drude's, unscreened. All electrons are taken to have one mean free path λ, which isn't calculated. Correlations that make electrons heavier are left out.", "The remaining notes are on the crystal's structure and ground state.", "r²SCAN+rVV10 puts Cu's and Ag's filled d levels too high, so such a compound's gap is typically 0.6 to 1.1 eV too narrow, and can close."], "caution": "Some of these results are doubtful; see the notes after them.", "structure": {"cell": {"a": 3.884, "b": 14.663, "c": 10.498}, "sites": [["Cu", "4c", 0, 0.4676, 0.25], ["In", "4c", 0, 0.7722, 0.25], ["Zr", "4a", 0, 0, 0], ["Te", "4c", 0, 0.0849, 0.25], ["Se", "8f", 0, 0.3765, 0.0589]], "relaxed_in": "r²SCAN+rVV10", "starting_structure": "a calculated one from the Open Quantum Materials Database"}, "values": {"plasma_frequency_eV": 0.26, "rms_fermi_velocity_1e5_m_per_s": 2.03, "resistivity_times_mean_free_path_1e-16_ohm_m2": null, "lowest_plasma_frequency_eV": 0.11, "highest_plasma_frequency_eV": 0.33, "resistivity_times_mean_free_path_along_best_axis_1e-16_ohm_m2": null, "resistivity_times_mean_free_path_along_worst_axis_1e-16_ohm_m2": null}, "ground_state": {"method": "r²SCAN+rVV10", "program": "dft", "energy_above_hull_meV_per_atom": 109, "magnetic_order": "none"}, "notes_on_the_results": {"notes": ["The plasma frequency is 0.33 eV along a, 0.27 along c and 0.11 along b, with a root mean square of 0.26. On their own k-mesh, these sums have 0.015 states per eV and atom at the Fermi level.", "The resistivity times λ is 1100 × 10⁻¹⁶ Ω m² along a, 1400 along c and 7400 along b, with a harmonic mean of 1700. A product of over 999 isn't given as a value, since it is only rough, and the k-mesh's noise can make it far too low.", "A plasma frequency under 0.2 eV may be mostly the k-mesh's noise.", "In this method it has few carriers, whose number rests on a slight overlap of the bands, so these figures are only rough.", "The remaining notes are on the crystal's structure and ground state.", "Spin–orbit coupling takes the ground state's density of states at the Fermi level from 0.03 to 0.05 per eV per atom."]}, "run_times": {"this_property": ["r²SCAN+rVV10 single point with band energies, 5 runs (12 atoms, 160 k-points): from 17 s (bands at 66 k-points) to 26 s (bands at 320 k-points) on 16 vCPUs (AMD EPYC), summing to 1.9 min.", "BoltzTraP2, band interpolation and Boltzmann transport, 3 runs (12 atoms, 4 bands): from 2 s (66 irreducible k-points) to 3 s (339 irreducible k-points) on 4 vCPUs (AMD EPYC), summing to 8 s.", "Together these used 31 vCPU-minutes."]}}